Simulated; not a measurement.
{"formula": "Hf3Pd7", "space_group": "C2/m", "property": "relaxed structure and formation energy", "method": {"name": "r²SCAN", "program": "dft", "known_error": "On alloys and other crystals with few anions or none in our tests, it missed measured formation enthalpies by 0.05 eV per atom and volumes by 1.5% on average. Its competing phases and elements may have used any of our builds. Put on one zero, their energies agreed within 0.13 meV per atom in nine of ten, but about one magnetic run in fifty ended in another state."}, "notes": ["A learned potential took the relaxation's first steps, and DFT finished it. No distortion of lower symmetry was looked for, except any that an order of spins or orbitals brings, so the crystal may be unstable against one.", "The values with spin–orbit coupling rest on a further run, with no atom moved. All the others leave it out.", "The hull is built from a list of measured and predicted phases of these elements, in the same method. Most of those were relaxed by a learned potential and then loosely by DFT, which in a few left the potential's cell as it was.", "In our tests the cohesive energies of 22 transition metals missed by 0.4 eV per atom on average, and a compound carries its elements' errors in proportion.", "The states at the Fermi level are averaged over about 0.1 eV.", "A label such as Hf1 counts that element's sites, in the structure's order.", "The formation energy is relative to hcp Hf and fcc Pd (ferromagnetic in r²SCAN, unlike the real metal; the moments lower that metal by about 10 meV per Pd atom)."], "caution": "Some of these results are doubtful; see the notes after them.", "values": {"formation_energy_eV_per_atom": -0.795, "energy_above_hull_meV_per_atom": 52, "cohesive_energy_eV_per_atom": 5.57, "band_gap_eV": 0.0, "states_at_fermi_level_per_eV_per_atom": 0.49, "unenhanced_sommerfeld_coefficient_mJ_per_K2_per_mol_of_atoms": 1.15, "density_g_per_cm3": 13.06, "volume_Å3_per_atom": 16.28, "magnetic_order": "none", "formation_energy_with_spin_orbit_eV_per_atom": -0.796, "band_gap_with_spin_orbit_eV": 0.0, "states_at_fermi_level_with_spin_orbit_per_eV_per_atom": 0.49, "dimensions_of_bonding": 3, "is_polar": false, "nearest_neighbours_Å": {"Hf–Pd": 2.73}, "neighbours": {"Hf1": "12 Pd (4 at 2.82, 2 at 2.83 and 6 at 2.86 Å) [cuboctahedron]", "Hf2": "10 Pd at 2.73 to 2.99 Å and 2 Hf at 3.20 Å [cuboctahedron]", "Pd1": "4 Hf (2 at 2.73 and 2 at 2.83 Å) and 8 Pd (4 at 2.82 and 4 at 2.85 Å) [cuboctahedron]", "Pd2": "5 Hf at 2.75 to 2.89 Å and 7 Pd at 2.82 to 3.00 Å [cuboctahedron]", "Pd3": "5 Hf (2 at 2.82, 2 at 2.86 and 1 at 2.99 Å) and 7 Pd at 2.82 to 2.85 Å [cuboctahedron]", "Pd4": "4 Hf (2 at 2.76 and 2 at 2.82 Å) and 8 Pd at 2.82 to 2.93 Å [cuboctahedron]"}, "lowest_mixture_of_other_formulas": [{"formula": "HfPd3", "space_group": "P6_3/mmc", "share_of_atoms": 0.6, "formation_energy_eV_per_atom": -0.881, "structure_is_from": "the Materials Project"}, {"formula": "Hf3Pd5", "space_group": "P4/mmm", "share_of_atoms": 0.4, "formation_energy_eV_per_atom": -0.797, "structure_is_by_analogy": true}], "energy_above_that_mixture_meV_per_atom": 52}, "structure": {"cell": {"a": 14.679, "b": 4.015, "c": 5.67, "beta": 102.93}, "sites": [["Hf", "2a", 0, 0, 0], ["Hf", "4i", 0.191, 0, 0.6274], ["Pd", "2c", 0, 0, 0.5], ["Pd", "4i", 0.2001, 0, 0.1225], ["Pd", "4i", 0.3987, 0, 0.6903], ["Pd", "4i", 0.4038, 0, 0.1946]], "relaxed_in": "r²SCAN", "before_relaxation": {"source": "a calculated one from the Alexandria database", "space_group": "C2/m", "cell": {"a": 14.814, "b": 4.033, "c": 5.714, "beta": 102.94}, "sites": [["Hf", "2a", 0, 0, 0], ["Hf", "4i", 0.191, 0, 0.6269], ["Pd", "2c", 0, 0, 0.5], ["Pd", "4i", 0.2004, 0, 0.1223], ["Pd", "4i", 0.3985, 0, 0.6907], ["Pd", "4i", 0.4037, 0, 0.1945]]}}, "notes_on_the_results": {"notes": ["Learned potentials relaxed some other structures of this formula and put them higher, and DFT didn't calculate them, so one may still be lower. The nearest is in space group P-1, and is estimated to lie about 10 meV per atom higher.", "The relaxed crystal is itself among the listed phases, one from Alexandria.", "No lower state came from starting with parallel or opposed spins."]}, "run_times": {"relaxation_and_ground_state": ["The learned potential PET-MAD, first guess at the structure, which DFT may not use (10 atoms): 12 s on 4 vCPUs (AMD EPYC).", "r²SCAN single point, 4 runs (10 atoms): from 9 s (200 k-points, light settings) to 24 s (240 k-points, light settings) on 4 vCPUs, summing to 78 s.", "r²SCAN single point, 9 runs: from 7 s (10 atoms, 200 k-points, spin-polarised, light settings) to 45 s (20 atoms, 120 k-points, spin-polarised, light settings) on 16 vCPUs, summing to 2.9 min.", "r²SCAN relaxation (10 atoms, 240 k-points, 6 steps): 19 s on 16 vCPUs (Intel Xeon).", "r²SCAN single point with band energies (10 atoms, 280 k-points, bands at 404 k-points): 12 s on 16 vCPUs (AMD EPYC).", "r²SCAN single point with density of states (10 atoms, 135 k-points, 1,080-point k-mesh for the density of states): 9 s on 16 vCPUs (AMD EPYC).", "r²SCAN+SOC single point with density of states (10 atoms, 135 k-points, 1,080-point k-mesh for the density of states): 76 s on 16 vCPUs (Intel Xeon).", "Together these used 84 vCPU-minutes."]}}